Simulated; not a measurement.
{"formula": "K3IrF7", "space_group": "Cm", "property": "refractive index and optical absorption", "method": {"name": "r²SCAN by independent particles, moved to HSE06's gap, without excitons, local fields, phonons or spin–orbit coupling", "program": "dft", "known_error": "We have no test on magnets, and in our tests on 54 other crystals with direct gaps over 1.2 eV, it missed the refractive index measured below the gap by 3% on average."}, "notes": ["Spin–orbit coupling, which is left out, may change the gap and this spectrum.", "The onsets share the error of HSE06's gap. In our one test on a magnet of a 4d or 5d metal HSE06's gap was about 2 eV wider than the measured one, and in 44 magnetic insulators of 3d metals it missed by 0.7 eV on average.", "Coordinates of k are in the reciprocal axes of the conventional cell.", "The remaining notes are on the crystal's structure and ground state.", "With spin–orbit coupling a gap in r²SCAN is usually too narrow, so it needn't be nearer the real one than the gap without.", "The magnetic orders were compared without spin–orbit coupling, which is strong on Ir, and can change which is lowest.", "r²SCAN can choose the wrong magnetic order, or give one to a crystal that really has none."], "caution": "Some of these results are doubtful; see the notes after them.", "structure": {"cell": {"a": 7.219, "b": 7.765, "c": 6.99, "beta": 109.45}, "sites": [["K", "2a", 0, 0, 0], ["K", "4b", 0.0922, 0.2666, 0.5515], ["Ir", "2a", 0.499, 0, 0.0628], ["F", "2a", 0.3845, 0, 0.2873], ["F", "2a", 0.605, 0, 0.8357], ["F", "2a", 0.8997, 0, 0.614], ["F", "4b", 0.1746, 0.3213, 0.2086], ["F", "4b", 0.3197, 0.1741, 0.9111]], "relaxed_in": "r²SCAN", "starting_structure": "a calculated one from the Alexandria database"}, "values": {"refractive_index_at_long_wavelengths": 1.51, "electronic_permittivity": 2.28, "refractive_index_at_589_nm": 1.54, "refractive_index_at_589_nm_by_polarisation": {"at 25° from c": 1.51, "at 44° from a": 1.55, "along b": 1.56}, "birefringence_at_long_wavelengths": 0.037, "birefringence_at_589_nm": 0.052, "abbe_number": null, "onset_of_direct_absorption_at_1_per_μm_eV": 2.3, "onset_above_band_gap_eV": 0.03, "onset_of_direct_absorption_at_10_per_μm_eV": 3.77, "direct_absorption_at_589_nm_per_μm": 0, "efficiency_of_an_ideal_solar_cell_0.5_μm_thick_by_direct_absorption_percent": 3.9}, "ground_state": {"method": "r²SCAN", "program": "dft", "energy_above_hull_meV_per_atom": 49, "magnetic_order": "ferromagnetic", "kind_of_order_is_decided_in_this_method": false}, "notes_on_the_results": {"notes": ["Every transition is moved up by 1.62 eV, which makes the least direct gap 2.27 eV, as in HSE06. That is also its band gap.", "The transition across r²SCAN's least direct gap, at the zone-boundary point k = (0, 1, 0), is forbidden or nearly so: its Kane energy 2|p|²/m is under 0.01 eV. No transition at that point up to 3.0 eV higher has a mean Kane energy of 1 eV.", "Some polarisation reaches 1 per μm at 2.28 eV, but from 2.44 to 3.70 eV none does, and only at 6.36 eV do they all. The first polarisation lies along b and the last at 33° from c, 90° apart. In between, the strongest absorption falls back to 0.00 per μm, at 2.58 eV.", "Up to 9 eV, the mean ε₂, smoothed by 0.1 eV, has peaks of 0.27 at 3.8 eV, 2.0 at 6.3 eV and 1.9 at 8.8 eV.", "The mean index doesn't rise from 656 nm to 486, where it is 1.53 and 1.50, so it has no Abbe number.", "Sunlight (AM1.5G) offers 9.5 mA/cm² above the band gap of 2.27 eV, of which a film 500 nm thick on a mirror, with no reflection at its front, absorbs 2.2. With only the radiative loss of a perfect absorber with that gap, a film's efficiency would be 3.9%. That is as uncertain as the absorption near the edge.", "The shift exceeds the gap that it corrects, so the strength of the absorption near the edge is uncertain. Where that absorption is strong, the index is uncertain too, even at long wavelengths. In a magnet one shift for all transitions is crude, and those within an ion's own shell, which colour many such crystals, are missing. If p, d or f levels of Ir form a band edge, spin–orbit coupling mixes them, which can brighten a weak or forbidden transition, though not one that parity forbids, and can shrink the spread between polarisations.", "A weaker band lies below the main absorption, and the onset at 1 per μm may be either's.", "The remaining notes are on the crystal's structure and ground state.", "The crystal's relaxation moved far from the starting structure.", "The magnetic order is undecided, since the lowest states are too close to rank with confidence.", "Without a U, the gap in r²SCAN of a compound with moments on an open d shell can be several times too narrow.", "Spin–orbit coupling takes the ground state's largest spin moment from 0.51 to 0.32 μB."]}, "run_times": {"this_property": ["HSE06 single point with band energies (11 atoms, 45 k-points, bands at 6 k-points, spin-polarised): 1.8 min on 16 vCPUs (Intel Xeon).", "r²SCAN single point with independent-particle optics (11 atoms, 200 k-points, 100-point k-mesh for the optics, 90 bands, k·p interpolation between the k-points, spin-polarised): 45 s on 16 vCPUs (Intel Xeon).", "r²SCAN single point with independent-particle optics (11 atoms, 200 k-points, 1 k-point for the optics, 21 empty bands, spin-polarised): 39 s on 16 vCPUs (Intel Xeon).", "Together these used 51 vCPU-minutes."]}}